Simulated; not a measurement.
{"case": "P in place of Ge or Si at the interface of Ge on Si(110)", "method": "The results below are calculated by density functional theory, and not measured. Each follows the name of its functional. The learned potential PET-MAD relaxed 186 starting structures. From its lowest and displacements of the best, r²SCAN in our DFT code (PAW, 500 eV, Gaussian smearing of 0.1 eV) relaxed 20 to 0.02 eV/Å on a shifted 3×3 k-mesh, and gave the listed sites' values on 9×6. The cell keeps the clean superlattice's size. HSE06, also in our DFT code, ran on the whole cell at r²SCAN's structures. Its value is its difference from r²SCAN on 3×3, added to r²SCAN's. Taking that on 2×2 instead moves the energies and shifts that are given by up to 0.01 eV. Band edges are the bulk crystal's in the same functional, placed in the cell by the potential at its atoms. For the lower density, only each region's lowest site, and any undistorted rival of a distorted one, were relaxed again by r²SCAN in a wider cell, with spin where they had it and values on 4×4. The meshes leave a change of under about 0.03 eV between the densities unresolved. A site has spin only where a moment is given. Nothing has spin–orbit coupling.", "check_against_measurements": "Eight partition energies, of B, P and As between Si or Ge and SiGe and of Be and Zn at junctions on GaAs and InP, were compared with values worked out from measured concentrations, after scaling to the measured alloy where that differed. r²SCAN had the preferred side right in all eight and missed them by 0.05 eV (root mean square), and HSE06 by 0.07 eV, against 0.12 eV for guessing no preference. Arsenic was tested only against Ge, and the values on Si are means over two ordered alloys, of which that with 25% Ge gave P no preference. No measurement tested the segregation energies to the interface itself, the shifts, the offsets, any interstitial, any other dopant or host, or any other sort of junction.", "numerical_checks": "In 13 cases at such junctions, r²SCAN single points in VASP came within 0.02 eV of our DFT code's for one segregation energy each and any shift, and a finer k-mesh moved those by up to 0.02 eV. A longer search found no lower site for that energy. In eight more, with Li, Na, Cu, Br, Tl, Pb, Sc and Cd, r²SCAN in VASP came within 0.03 eV.", "limits": "This is one ordered interface at 0 K, with one dopant atom in each cell. It has no steps, dislocations, vacancies, clusters or second phases, which can dominate a real sample, and nothing tests whether so much of the dopant would dissolve.", "interface": "Calculated figures here are r²SCAN's, unless another method is named. The cell is a coherent (110) superlattice of 27 Å of Si and 29 Å of Ge, in the diamond structure, at r²SCAN's lattice constant of Si (a = 5.444 Å). The Ge is compressed by 4.1% in the plane. In r²SCAN the clean cell has a gap of only 0.04 eV on a k-mesh through Γ, so a small shift of the bands can move charge between the layers. The strained Ge's own valence and conduction bands overlap slightly in r²SCAN. The atoms and the period were relaxed in r²SCAN from the ideal lattice's sites. No intermixed or stepped interface was tried, and there are no dislocations.", "definitions": "The segregation energy is that of the cell with P on the lowest site found at the interface, less that with it on the lowest found in one side's interior, both in place of Ge or Si. It is negative where the dopant prefers the interface, which reaches from about 5.0 Å under the boundary to 4.1 Å over it. The boundary is the height at which Si, below, meets Ge. The energies in sites count from that lowest site at the interface. Every cell is neutral and has one dopant, so in an interior too the dopants form a sheet. Its carriers can pass to the other side, 1 to 2 nm away, so that reference isn't a bulk crystal's at a set Fermi level. The shift is the rise that the dopant gives to the bands of Ge against those of Si, from the electrostatic potential at each side's deep atoms, followed along its slope to the boundary. Only one of the cell's two interfaces is doped. An offset is the edge of Ge less that of Si. P was also tried as an interstitial, with DFT only where the potential put that near the lowest. Sites that replace different atoms are compared at the chemical potentials that the crystals Si and Ge set.", "dopant_density_in_1e14_per_cm2": 1.59, "segregation_energy_eV": {"from the interior of Si": {"r2SCAN": 0.03, "HSE06": 0.03}, "from the interior of Ge": {"r2SCAN": -0.07, "HSE06": -0.03}}, "band_offset_shift_eV": {"r2SCAN": null, "HSE06": null}, "lowest_site_at_the_interface": {"relaxed_in": "r2SCAN", "place": "the third atomic layer of Si", "sort": "in place of Si", "height_over_the_boundary_A": -4.8, "neighbours": "4 Si at 2.34 to 2.35 Å", "replaces_atom": 67}, "partition_energy_eV": {"inside Ge less inside Si": {"r2SCAN": 0.1, "HSE06": 0.06}}, "band_offsets_eV": {"r2SCAN": {"clean": {"valence": 0.85, "conduction": 0.02}}, "HSE06": {"clean": {"valence": 0.9, "conduction": -0.02}}}, "at_a_lower_density_in_r2SCAN": {"dopant_density_in_1e14_per_cm2": 0.8, "segregation_energy_eV": {"from the interior of Si": 0.02, "from the interior of Ge": -0.02}, "band_offset_shift_eV": null, "neighbours_at_the_interface": "4 Si at 2.35 Å"}, "sites": [{"relaxed_in": "r2SCAN", "place": "the interior of Si", "sort": "in place of Si", "height_over_the_boundary_A": -14.4, "neighbours": "4 Si at 2.34 to 2.35 Å", "replaces_atom": 37, "counts_as_the_interface": false, "energy_eV": {"r2SCAN": -0.03, "HSE06": -0.03}}, {"relaxed_in": "r2SCAN", "place": "the fifth atomic layer of Si", "sort": "in place of Si", "height_over_the_boundary_A": -8.7, "neighbours": "4 Si at 2.34 to 2.35 Å", "replaces_atom": 55, "counts_as_the_interface": false, "energy_eV": {"r2SCAN": -0.02}}, {"relaxed_in": "r2SCAN", "place": "the third atomic layer of Si", "sort": "in place of Si", "height_over_the_boundary_A": -4.8, "neighbours": "4 Si at 2.34 to 2.35 Å", "replaces_atom": 67, "counts_as_the_interface": true, "energy_eV": {"r2SCAN": 0.0, "HSE06": 0.0}, "band_offset_shift_eV": {"r2SCAN": null, "HSE06": null}}, {"relaxed_in": "r2SCAN", "place": "the second atomic layer of Si", "sort": "in place of Si", "height_over_the_boundary_A": -2.9, "neighbours": "4 Si at 2.34 to 2.35 Å", "replaces_atom": 73, "counts_as_the_interface": true, "energy_eV": {"r2SCAN": 0.0, "HSE06": 0.01}, "band_offset_shift_eV": {"r2SCAN": null, "HSE06": null}}, {"relaxed_in": "r2SCAN", "place": "the first atomic layer of Si", "sort": "in place of Si", "height_over_the_boundary_A": -1.0, "neighbours": "3 Si at 2.33 Å and 1 Ge at 2.41 Å", "replaces_atom": 79, "counts_as_the_interface": true, "energy_eV": {"r2SCAN": 0.05}, "band_offset_shift_eV": {"r2SCAN": null}}, {"relaxed_in": "r2SCAN", "place": "the first atomic layer of Ge", "sort": "in place of Ge", "height_over_the_boundary_A": 1.0, "neighbours": "1 Si at 2.33 Å and 3 Ge at 2.37 to 2.41 Å", "replaces_atom": 85, "counts_as_the_interface": true, "energy_eV": {"r2SCAN": 0.09}, "band_offset_shift_eV": {"r2SCAN": null}}, {"relaxed_in": "r2SCAN", "place": "the interior of Ge", "sort": "in place of Ge", "height_over_the_boundary_A": 13.3, "neighbours": "4 Ge at 2.36 to 2.40 Å", "replaces_atom": 121, "counts_as_the_interface": false, "energy_eV": {"r2SCAN": 0.07, "HSE06": 0.03}}], "change_in_an_electrons_potential_energy": {"about": "In r²SCAN, with the dopant on that lowest site: the median over the other atoms in slices of 4 Å, against the deep atoms of Si.", "height_over_the_boundary_A": [-25, -21, -17, -13, -10, -6, -2, 2, 6, 10, 14, 18, 23, 27], "eV": [0.07, 0.07, 0.06, 0.02, -0.08, -0.22, -0.2, -0.1, -0.04, 0.0, 0.03, 0.05, 0.06, 0.06]}, "why_null": ["For r²SCAN's shift, HSE06's shift, the lower density's shift and a shift in sites: the doped cell has a partly filled band or bent bands, so that the shift depends on where it's read."], "structures": {"about": "Cartesian positions in Å, both relaxed in r²SCAN. The doped one has the lowest site at the interface, and began from PET-MAD's relaxed structure. Atoms count from 1.", "cell": [[6.668, 0.0, 0.0], [0.0, 9.4299, 0.0], [0.0, 0.0, 55.6069]], "boundary_z": 26.69, "clean": ["Si -0.008 0.008 0.714", "Si 2.214 3.151 0.714", "Si 4.436 6.295 0.714", "Si 4.455 8.639 0.714", "Si 0.010 2.352 0.714", "Si 2.232 5.495 0.714", "Si 1.113 8.643 2.623", "Si 3.336 2.357 2.623", "Si 5.559 5.500 2.623", "Si 3.331 0.003 2.623", "Si 5.554 3.147 2.623", "Si 1.109 6.290 2.623", "Si 4.445 8.645 4.545", "Si -0.001 2.358 4.545", "Si 2.222 5.502 4.545", "Si -0.001 0.001 4.545", "Si 2.222 3.145 4.545", "Si 4.444 6.288 4.545", "Si 3.334 0.001 6.469", "Si 5.557 3.144 6.469", "Si 1.111 6.287 6.470", "Si 1.111 8.645 6.469", "Si 3.333 2.359 6.469", "Si 5.556 5.502 6.469", "Si -0.001 0.000 8.394", "Si 2.222 3.144 8.394", "Si 4.445 6.287 8.394", "Si 4.444 8.645 8.394", "Si -0.001 2.358 8.394", "Si 2.222 5.501 8.394", "Si 1.110 8.644 10.318", "Si 3.333 2.358 10.318", "Si 5.556 5.501 10.318", "Si 3.333 0.000 10.319", "Si 5.556 3.143 10.319", "Si 1.111 6.287 10.319", "Si 4.444 8.644 12.243", "Si -0.001 2.357 12.243", "Si 2.222 5.501 12.243", "Si 0.000 0.000 12.243", "Si 2.223 3.144 12.243", "Si 4.445 6.287 12.243", "Si 3.333 0.000 14.168", "Si 5.556 3.143 14.168", "Si 1.110 6.286 14.168", "Si 1.110 8.644 14.168", "Si 3.332 2.357 14.168", "Si 5.555 5.501 14.168", "Si -0.001 0.000 16.092", "Si 2.222 3.143 16.092", "Si 4.445 6.287 16.092", "Si 4.444 8.644 16.092", "Si -0.001 2.357 16.092", "Si 2.222 5.501 16.092", "Si 1.110 8.644 18.017", "Si 3.333 2.357 18.017", "Si 5.555 5.500 18.017", "Si 3.333 0.000 18.017", "Si 5.556 3.143 18.016", "Si 1.111 6.286 18.017", "Si 4.444 8.644 19.941", "Si -0.001 2.357 19.941", "Si 2.221 5.500 19.941", "Si -0.001 -0.001 19.941", "Si 2.222 3.143 19.941", "Si 4.444 6.286 19.941", "Si 3.334 0.000 21.865", "Si 5.556 3.143 21.866", "Si 1.110 6.287 21.866", "Si 1.111 8.644 21.865", "Si 3.334 2.357 21.865", "Si 5.556 5.500 21.865", "Si -0.004 0.001 23.787", "Si 2.219 3.144 23.787", "Si 4.442 6.288 23.787", "Si 4.447 8.641 23.787", "Si 0.001 2.354 23.787", "Si 2.224 5.498 23.788", "Si 1.119 8.637 25.697", "Si 3.342 2.350 25.696", "Si 5.565 5.492 25.696", "Si 3.324 0.006 25.696", "Si 5.546 3.148 25.696", "Si 1.101 6.293 25.696", "Ge 4.414 8.664 27.679", "Ge -0.031 2.378 27.678", "Ge 2.192 5.520 27.678", "Ge 0.029 -0.022 27.678", "Ge 2.251 3.121 27.678", "Ge 4.474 6.265 27.678", "Ge 3.356 -0.017 29.737", "Ge 5.579 3.126 29.737", "Ge 1.133 6.270 29.737", "Ge 1.086 8.660 29.737", "Ge 3.309 2.374 29.737", "Ge 5.531 5.516 29.737", "Ge 0.020 -0.015 31.788", "Ge 2.242 3.128 31.788", "Ge 4.465 6.271 31.787", "Ge 4.422 8.659 31.788", "Ge -0.024 2.372 31.788", "Ge 2.199 5.515 31.788", "Ge 1.089 8.659 33.836", "Ge 3.311 2.373 33.836", "Ge 5.534 5.515 33.836", "Ge 3.354 -0.014 33.837", "Ge 5.576 3.128 33.837", "Ge 1.131 6.272 33.836", "Ge 4.422 8.659 35.885", "Ge -0.023 2.372 35.886", "Ge 2.199 5.515 35.885", "Ge 0.019 -0.015 35.885", "Ge 2.242 3.128 35.885", "Ge 4.465 6.272 35.885", "Ge 3.354 -0.015 37.935", "Ge 5.577 3.128 37.935", "Ge 1.131 6.272 37.934", "Ge 1.089 8.659 37.934", "Ge 3.311 2.372 37.935", "Ge 5.533 5.516 37.934", "Ge 0.020 -0.015 39.984", "Ge 2.243 3.128 39.984", "Ge 4.465 6.272 39.984", "Ge 4.423 8.659 39.984", "Ge -0.023 2.372 39.984", "Ge 2.199 5.515 39.984", "Ge 1.089 8.659 42.033", "Ge 3.311 2.372 42.033", "Ge 5.534 5.515 42.033", "Ge 3.354 -0.015 42.033", "Ge 5.577 3.128 42.033", "Ge 1.131 6.272 42.033", "Ge 4.423 8.659 44.082", "Ge -0.022 2.372 44.082", "Ge 2.200 5.516 44.082", "Ge 0.021 -0.015 44.083", "Ge 2.243 3.128 44.082", "Ge 4.466 6.272 44.082", "Ge 3.355 -0.015 46.131", "Ge 5.578 3.128 46.132", "Ge 1.132 6.272 46.132", "Ge 1.090 8.659 46.132", "Ge 3.312 2.372 46.131", "Ge 5.534 5.515 46.131", "Ge 0.022 -0.014 48.181", "Ge 2.244 3.128 48.180", "Ge 4.466 6.272 48.180", "Ge 4.424 8.659 48.180", "Ge -0.021 2.373 48.180", "Ge 2.201 5.516 48.180", "Ge 1.091 8.659 50.229", "Ge 3.313 2.373 50.229", "Ge 5.535 5.516 50.229", "Ge 3.356 -0.015 50.229", "Ge 5.579 3.128 50.229", "Ge 1.133 6.271 50.229", "Ge 4.422 8.661 52.279", "Ge -0.023 2.374 52.279", "Ge 2.199 5.518 52.279", "Ge 0.024 -0.016 52.279", "Ge 2.247 3.127 52.279", "Ge 4.469 6.270 52.279", "Ge 3.365 -0.020 54.339", "Ge 5.587 3.122 54.339", "Ge 1.142 6.266 54.339", "Ge 1.082 8.665 54.339", "Ge 3.305 2.379 54.339", "Ge 5.527 5.522 54.339"], "doped": ["Si -0.013 0.007 0.728", "Si 2.210 3.151 0.727", "Si 4.433 6.294 0.727", "Si 4.451 8.638 0.728", "Si 0.006 2.351 0.728", "Si 2.229 5.495 0.727", "Si 1.110 8.643 2.637", "Si 3.333 2.356 2.636", "Si 5.556 5.499 2.636", "Si 3.328 0.003 2.637", "Si 5.550 3.146 2.636", "Si 1.105 6.289 2.637", "Si 4.441 8.645 4.560", "Si -0.004 2.358 4.558", "Si 2.219 5.501 4.558", "Si -0.004 0.001 4.559", "Si 2.219 3.144 4.558", "Si 4.442 6.288 4.558", "Si 3.330 0.001 6.486", "Si 5.553 3.144 6.483", "Si 1.108 6.288 6.483", "Si 1.107 8.645 6.484", "Si 3.330 2.358 6.483", "Si 5.553 5.502 6.483", "Si -0.004 0.001 8.409", "Si 2.219 3.144 8.407", "Si 4.441 6.288 8.407", "Si 4.441 8.645 8.411", "Si -0.004 2.358 8.407", "Si 2.219 5.502 8.407", "Si 1.107 8.645 10.334", "Si 3.331 2.358 10.330", "Si 5.553 5.502 10.331", "Si 3.330 0.001 10.337", "Si 5.553 3.145 10.331", "Si 1.108 6.288 10.331", "Si 4.441 8.645 12.264", "Si -0.003 2.359 12.253", "Si 2.219 5.502 12.254", "Si -0.004 0.002 12.258", "Si 2.219 3.145 12.253", "Si 4.442 6.288 12.255", "Si 3.328 0.002 14.190", "Si 5.553 3.144 14.175", "Si 1.107 6.288 14.177", "Si 1.106 8.645 14.181", "Si 3.332 2.358 14.174", "Si 5.555 5.501 14.176", "Si -0.005 0.003 16.105", "Si 2.220 3.144 16.094", "Si 4.442 6.286 16.098", "Si 4.444 8.640 16.116", "Si -0.001 2.361 16.098", "Si 2.222 5.499 16.096", "Si 1.103 8.633 18.023", "Si 3.339 2.360 18.010", "Si 5.555 5.514 18.021", "Si 3.322 0.009 18.040", "Si 5.555 3.152 18.018", "Si 1.114 6.276 18.022", "Si 4.457 8.640 19.955", "Si 0.007 2.361 19.929", "Si 2.232 5.481 19.941", "Si 0.014 0.015 19.946", "Si 2.227 3.121 19.930", "Si 4.440 6.282 19.954", "P 3.337 0.001 21.853", "Si 5.574 3.129 21.854", "Si 1.128 6.271 21.854", "Si 1.131 8.632 21.853", "Si 3.349 2.348 21.854", "Si 5.564 5.493 21.854", "Si 0.010 0.017 23.756", "Si 2.225 3.123 23.775", "Si 4.436 6.285 23.751", "Si 4.457 8.641 23.746", "Si 0.008 2.360 23.777", "Si 2.233 5.480 23.764", "Si 1.111 8.625 25.665", "Si 3.347 2.353 25.681", "Si 5.563 5.507 25.669", "Si 3.311 0.015 25.649", "Si 5.545 3.159 25.673", "Si 1.104 6.283 25.668", "Ge 4.414 8.660 27.631", "Ge -0.032 2.384 27.653", "Ge 2.190 5.523 27.655", "Ge 0.027 -0.018 27.645", "Ge 2.250 3.124 27.658", "Ge 4.474 6.262 27.653", "Ge 3.354 -0.016 29.697", "Ge 5.579 3.126 29.714", "Ge 1.132 6.271 29.713", "Ge 1.082 8.662 29.708", "Ge 3.309 2.374 29.714", "Ge 5.531 5.517 29.714", "Ge 0.019 -0.014 31.761", "Ge 2.242 3.128 31.765", "Ge 4.465 6.272 31.764", "Ge 4.420 8.660 31.753", "Ge -0.024 2.374 31.766", "Ge 2.198 5.516 31.764", "Ge 1.086 8.659 33.812", "Ge 3.310 2.373 33.815", "Ge 5.532 5.517 33.815", "Ge 3.353 -0.015 33.807", "Ge 5.576 3.129 33.816", "Ge 1.131 6.272 33.815", "Ge 4.420 8.661 35.862", "Ge -0.024 2.373 35.867", "Ge 2.198 5.517 35.867", "Ge 0.019 -0.015 35.865", "Ge 2.242 3.128 35.867", "Ge 4.465 6.272 35.867", "Ge 3.354 -0.015 37.917", "Ge 5.576 3.129 37.920", "Ge 1.131 6.272 37.920", "Ge 1.087 8.660 37.918", "Ge 3.310 2.373 37.920", "Ge 5.532 5.517 37.920", "Ge 0.020 -0.015 39.972", "Ge 2.243 3.129 39.974", "Ge 4.465 6.272 39.974", "Ge 4.421 8.661 39.972", "Ge -0.024 2.374 39.974", "Ge 2.198 5.517 39.974", "Ge 1.087 8.661 42.027", "Ge 3.309 2.374 42.027", "Ge 5.532 5.517 42.027", "Ge 3.354 -0.014 42.026", "Ge 5.576 3.129 42.027", "Ge 1.131 6.272 42.027", "Ge 4.421 8.661 44.080", "Ge -0.025 2.374 44.081", "Ge 2.198 5.518 44.081", "Ge 0.020 -0.014 44.080", "Ge 2.242 3.129 44.081", "Ge 4.465 6.272 44.081", "Ge 3.354 -0.014 46.134", "Ge 5.576 3.129 46.134", "Ge 1.131 6.273 46.134", "Ge 1.087 8.661 46.134", "Ge 3.309 2.374 46.134", "Ge 5.532 5.518 46.134", "Ge 0.019 -0.014 48.187", "Ge 2.242 3.129 48.187", "Ge 4.464 6.272 48.187", "Ge 4.421 8.661 48.187", "Ge -0.025 2.374 48.187", "Ge 2.198 5.517 48.187", "Ge 1.087 8.661 50.239", "Ge 3.309 2.374 50.239", "Ge 5.532 5.517 50.239", "Ge 3.353 -0.014 50.239", "Ge 5.576 3.129 50.239", "Ge 1.130 6.272 50.239", "Ge 4.418 8.662 52.292", "Ge -0.027 2.375 52.292", "Ge 2.196 5.518 52.291", "Ge 0.021 -0.016 52.292", "Ge 2.244 3.128 52.291", "Ge 4.466 6.271 52.292", "Ge 3.361 -0.020 54.352", "Ge 5.584 3.124 54.352", "Ge 1.138 6.267 54.352", "Ge 1.078 8.666 54.352", "Ge 3.301 2.380 54.352", "Ge 5.524 5.523 54.352"]}, "run_times": ["r²SCAN relaxation in our DFT code, 21 runs (168 atoms): 146 to 452 s each on 16 vCPUs (AMD EPYC).", "search of the dopant's sites with the learned potential PET-MAD (168 atoms): 320 s on 16 vCPUs (Intel Xeon).", "r²SCAN single point in our DFT code, 19 runs (2 to 168 atoms): 4 to 384 s each on 16 vCPUs (AMD EPYC).", "r²SCAN single point in our DFT code, 12 runs (168 to 336 atoms): 193 to 640 s each on 32 vCPUs (AMD EPYC).", "HSE06 single point in our DFT code, 5 runs (168 atoms): 171 to 536 s each on 60 vCPUs (AMD EPYC, Intel Xeon).", "HSE06 single point in our DFT code, 5 runs (168 atoms): 98 to 142 s each on 32 vCPUs (AMD EPYC).", "HSE06 single point in our DFT code, 2 runs (2 atoms): 7 to 10 s each on 16 vCPUs (AMD EPYC).", "r²SCAN relaxation in our DFT code, 4 runs (336 atoms): 156 to 289 s each on 32 vCPUs (AMD EPYC).", "r²SCAN band edges of a bulk crystal in our DFT code, 4 runs (2 atoms): 4 to 11 s each on 16 vCPUs (AMD EPYC).", "HSE06 band edges of a bulk crystal in our DFT code, 2 runs (2 atoms): 6 to 9 s each on 16 vCPUs (AMD EPYC)."]}